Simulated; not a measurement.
{"formula": "BaSi4O9", "space_group": "P-6c2", "property": "point defect", "of": {"defect": "O vacancy", "site": ["O", "12l", 0.1102, 0.4395, 0.107]}, "method": {"name": "HSE06 supercell at one k-point, with the atoms relaxed from where r²SCAN left them after a search in PBEsol, and corrected for its size, with r²SCAN's changes of energy in a larger supercell of 224 atoms", "program": "VASP 6.6.1, with our DFT code for the band gap and the permittivities, and pydefect 0.10.1 for the correction", "known_error": "Seven anion vacancies' levels were 0.5 eV from measured ones on average; those tests had no larger supercell and no relaxation in the hybrid."}, "notes": ["An element's sites are numbered in the order in which the structure lists them.", "The remaining notes are on the crystal's structure and ground state.", "The gap in r²SCAN is typically 20 to 30% too narrow, by our tests."], "caution": "Some of these results are doubtful; see the notes after them.", "structure": {"cell": {"a": 6.511, "c": 9.376}, "sites": [["Ba", "2a", 0, 0, 0], ["Si", "2c", "1/3", "2/3", 0], ["Si", "6k", 0.4544, 0.0328, 0.25], ["O", "6k", 0.4024, 0.2567, 0.25], ["O", "12l", 0.1102, 0.4395, 0.107]], "relaxed_in": "r²SCAN", "starting_structure": "a calculated one from the Materials Project"}, "values": {"host_band_gap_eV": 6.19, "stable_charges": [2, 1, 0], "further_charges_may_be_stable": true, "transition_levels": [{"charges": "+2/+1", "above_valence_band_eV": 2.08, "below_conduction_band_eV": 4.11}, {"charges": "+1/0", "above_valence_band_eV": 3.0, "below_conduction_band_eV": 3.19}], "capture_of_a_carrier": {"charge_before": 1, "captures": "electron", "zero_phonon_line_eV": 3.19, "relaxation_energy_eV": 1.81, "mean_phonon_energy_meV": 76, "huang_rhys_factor": 23.9, "classical_barrier_to_nonradiative_capture_eV": 0.26, "emission_peak_if_radiative_eV": 1.38, "emission_width_at_300_K_eV": 0.92}}, "ground_state": {"method": "r²SCAN", "program": "our DFT code", "energy_above_hull_meV_per_atom": 9, "magnetic_order": "none"}, "notes_on_the_results": {"notes": ["Charges from +2 to 0 were calculated, in a supercell of 84 atoms whose images lie 11.3 Å apart. There, at one mean-value k-point, away from Γ, VASP relaxed 21 defect structures with PBEsol, and then, with r²SCAN, the best at each charge that the defect held. A relaxation stops, often at its first step in the second functional, once it is predicted to gain under 4 meV more in the first or 8 meV in the second, and that gain is counted. One that runs out of steps may have up to 50 meV left. The size correction (after Kumagai and Oba) uses a static permittivity of 7.6 to 8.3 by axis. Each of two sites of O had its own search through the charges. The numbers here are for the site O2, on which the defect costs least in r²SCAN, to within 0.1 eV, in mid-gap.", "VASP then relaxed the perfect cell and three of the defect's structures in HSE06, on the same lattice. The perfect cell's atoms moved by up to 0.01 Å, which gained 0.01 eV, and the defect's structures were given the same moves beforehand. The valence-band top is the perfect cell's highest level, moved by r²SCAN's step from its k-point to the true top, and the gap of 6.2 eV is HSE06's by our DFT code.", "With r²SCAN, VASP also relaxed the states that are stable or nearly so in a larger supercell, of 224 atoms whose images lie 14.7 Å apart, and corrected them likewise. That changed their energies by −0.02 eV at +2, −0.01 eV at +1 and −0.02 eV at 0. HSE06 wasn't run in that cell, and its energies at those charges are given the same changes.", "As the Fermi level rises through the gap, the defect's charge goes from +2 to +1, then 0. (+2/+1) lies 2.08 eV above the valence-band top and 4.11 eV below the conduction-band bottom. (+1/0) lies 3.00 eV above the valence-band top and 3.19 eV below the conduction-band bottom.", "Counting from the valence-band top, the study from r²SCAN's energies, in the same gap, has (+2/+1) at 2.03 eV; (+1/0) at 3.00 eV.", "At a charge of +2, its 2 nearest Si (at first 1.60 to 1.78 Å away) move by 0.2 to 0.5 Å outwards. At a charge of +1, with one unpaired electron and 49% of the atoms' spin on one Si, its 2 nearest Si (at first 1.60 to 1.78 Å away) move by up to 0.2 Å outwards. At a charge of 0, its 2 nearest Si (at first 1.60 to 1.78 Å away) move by 0.1 to 0.3 Å inwards.", "The defect's own relaxation in HSE06 gained 0.02 eV at +2, 0.01 eV at +1 and 0.01 eV at 0.", "At a charge of +1 the defect can capture an electron from the conduction-band bottom, which frees 3.19 eV. The atoms then move, by 3.8 amu^½ Å in mass-weighted distance, and give 1.81 eV to phonons, so the emission peaks at 1.38 eV. Of that relaxation, 0.46 eV is the correction for the cell's size, mostly for the ions' polarisation beyond it. The motion and its forces are only those within the cell. By the forces that set off that motion, the phonons' mean energy is 76 meV, and so the Huang–Rhys factor is 24. That makes the band 0.87 eV wide at half its height in the cold, and 0.92 eV at 300 K. The two states' parabolas cross 0.26 eV up, which is the classical barrier to capture without light. Any error in HSE06's gap passes into these energies. Stiff modes rule the phonons' mean energy, so the Huang–Rhys factor is a lower bound. In our one test, HSE06 put the emission of C in GaN 0.6 eV too low.", "No run was made at a negative charge, since the search stops where PBEsol shows no level of the defect's own for more electrons, so such a state isn't ruled out.", "The levels on the other site are only for information, and are from r²SCAN's energies in the first supercell, counted from HSE06's valence-band top. On O1 it costs 0.05 eV more in mid-gap, and has (+2/0) at 2.19 eV; (0/−1) at 5.84 eV. Another site is within 0.1 eV of the cheapest somewhere in the gap, and its donor, acceptor and deepest levels may differ from the reported site's by over 0.25 eV, so the real crystal may have both sites' levels.", "HSE06 often makes so wide a gap too narrow, by a few tenths of an eV or, in the widest, by over 2 eV, so levels may lie further from one edge or both than is given, and one just inside the true gap may be missed."]}, "run_times": {"this_property": ["Our DFT code, r²SCAN single point (28 atoms, 48 k-points): 16 s on 4 vCPUs (Intel Xeon 6975P-C).", "Our DFT code, HSE06 single point with band energies (28 atoms, 18 k-points, bands at 2 k-points): 70 s on 16 vCPUs (AMD EPYC).", "Our DFT code, r²SCAN single point with band energies (28 atoms, 75 k-points, bands at 4 k-points): 17 s on 4 vCPUs (AMD EPYC).", "Our DFT code, r²SCAN DFPT Γ-point phonons, permittivity and Born charges with their ground state (28 atoms, 48 k-points, further k-points of its own for the field's response): 5 s on one H100 GPU.", "pydefect, finite-size charge corrections, 25 runs: 1 to 4 s each on 4 vCPUs, summing to 54 s.", "Its runs, timed or not, include those on the perfect crystal, and the semilocal search for the defect's structures."]}}